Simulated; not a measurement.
{"formula": "Ba2Sn3O8", "space_group": "C2/m", "property": "point defect", "of": {"defect": "Ba on Sn's site", "site": ["Sn", "4h", 0, 0.2594, 0.5]}, "method": {"name": "r²SCAN supercell at one k-point, searched from several starting structures in PBEsol, relaxed in VASP, given its energies by single points in our DFT code, corrected for its size, and set against HSE06's band edges", "program": "VASP 6.6.1 for the supercells' structures, with our DFT code for their energies, our DFT code for the band edges and the permittivity, and pydefect 0.10.1 for the correction", "known_error": "This sort of defect wasn't checked systematically, but donors' levels deeper than 0.1 eV were 0.4 eV from measured ones on average, and anion vacancies' 0.6 eV, and localised holes were up to 0.8 eV too deep; formation energies were 0.5 eV off for Schottky and Frenkel pairs, nearly all in halides, and a like calculation of neutral oxygen vacancies was 0.8 eV off. All those tests but the oxygen vacancies' had VASP's energies for the supercells, and not our DFT code's. The cells weren't relaxed again in our DFT code, which would usually change the energies only slightly. A capture's relaxation and emission peak are more sensitive to that."}, "notes": ["The remaining notes are on the crystal's structure and ground state.", "The gap in r²SCAN is typically 20 to 30% too narrow, by our tests."], "caution": "Some of these results are doubtful; see the notes after them.", "structure": {"cell": {"a": 12.628, "b": 6.49, "c": 5.475, "beta": 110.01}, "sites": [["Ba", "4i", 0.2822, 0, 0.832], ["Sn", "2a", 0, 0, 0], ["Sn", "4h", 0, 0.2594, 0.5], ["O", "4i", 0.0914, 0, 0.4031], ["O", "4i", 0.3966, 0, 0.5215], ["O", "8j", 0.0929, 0.2169, 0.8853]], "relaxed_in": "r²SCAN", "starting_structure": "a calculated one, made by putting other elements into a structure from the Materials Project or the Crystallography Open Database and relaxing it with the learned potential PET-OMat"}, "values": {"host_band_gap_eV": 3.87, "stable_charges": [0, -1, -2], "further_charges_may_be_stable": true, "transition_levels": [{"charges": "0/-1", "above_valence_band_eV": null, "below_conduction_band_eV": null}, {"charges": "-1/-2", "above_valence_band_eV": 1.84, "below_conduction_band_eV": 2.02, "kind": "hole localised at the defect"}], "formation_energy_with_fermi_level_at_valence_band_top_eV": {"0": 4.69, "-1": 6.04, "-2": 7.88}, "formation_energy_with_fermi_level_in_mid_gap_eV": 4.01, "growth_for_these_energies": {"favours_the_defect": "most", "chemical_potentials_from_elements_at_0_K_eV": {"Ba": -5.61, "Sn": -3.41}, "in_equilibrium_with": ["the phases into which the crystal would decompose, in its place", "O₂ gas at 1000 K and 1 bar", "solid SnO₂ from the Materials Project", "solid BaSnO₃ from the Materials Project"]}, "opposite_growth": {"chemical_potentials_from_elements_at_0_K_eV": {"Ba": -3.9, "Sn": 0.0}, "in_equilibrium_with": ["the phases into which the crystal would decompose, in its place", "elemental Sn", "solid SnO₂ from the Materials Project", "solid BaSnO₃ from the Materials Project"], "adds_to_formation_energy_eV": 1.7}, "unpaired_electrons": {"0": 0, "-1": 1, "-2": 0}, "capture_of_a_carrier": {"charge_before": -1, "captures": "electron", "zero_phonon_line_eV": 2.02, "relaxation_energy_eV": 1.21, "mean_phonon_energy_meV": 51, "huang_rhys_factor": 23.9, "classical_barrier_to_nonradiative_capture_eV": 0.14, "emission_peak_if_radiative_eV": 0.81, "emission_width_at_300_K_eV": 0.67}}, "ground_state": {"method": "r²SCAN", "program": "our DFT code", "energy_above_hull_meV_per_atom": 46, "magnetic_order": "none"}, "notes_on_the_results": {"notes": ["Charges from +2 to −2 were calculated, in a supercell of 65 atoms whose images lie 10.2 Å apart. There, at one mean-value k-point, away from Γ, VASP relaxed 22 defect structures with PBEsol, and then, with r²SCAN, the best at each charge that the defect held. A relaxation stops, often at its first step in the second functional, once it is predicted to gain under 4 meV more in the first or 8 meV in the second, and that gain is counted. One that runs out of steps may have up to 50 meV left. The size correction (after Kumagai and Oba) uses a static permittivity of 9.3 to 10.4 by axis. Of two sites it is on the one that is lowest at a charge of −2, by 1.42 eV in PBEsol. Its other charges were started only there, and on another site its levels may differ.", "Aligned by the mean electrostatic potential, HSE06's valence-band top lies 0.79 eV below r²SCAN's, and its conduction-band bottom 0.24 eV above r²SCAN's, whose gap is 2.83 eV with the supercell's settings. These values leave out spin–orbit coupling, which hardly changes the ground state's gap. Unless it is said below, a deep level stays put while those edges move, so its depth changes by that edge's shift.", "The formation energies and levels are from single points in our DFT code with r²SCAN, at the same k-point, on the structures that VASP relaxed: the perfect cell's and the defect's at charges of +2, +1, 0, −1 and −2, and also as the trapped hole distorts it. The elements' energies are our DFT code's too, as the chemical potentials are. The structures, the spins, the orbitals that decide which states count and the relaxation that follows a capture are VASP's. So are r²SCAN's own gap and band edges above, and the energy by which the perfect crystal traps a carrier, which therefore compares only roughly with the energies here.", "The level (0/−1) isn't settled, since if the localised hole comes out too deep, it comes out too near the valence band. The crossing (0/−2) doesn't depend on that, and lies 1.59 eV above the valence-band top. At the level (−1/−2) the hole is localised on a pair of O that were 2.79 Å apart. Its energy is taken from the orbital that it empties, in the distorted cell with that orbital filled, since r²SCAN would spread it out, and moves with the valence-band top from r²SCAN to HSE06.", "At a charge of −2, it has 6 O at 2.56 to 2.77 Å, where Sn had 6 O at 2.05 to 2.21 Å, and 2 O atoms have moved 0.6 to 0.7 Å away from the defect's site. At a charge of 0, it has 6 O at 2.52 to 2.78 Å, where Sn had 6 O at 2.05 to 2.21 Å, and lies 0.3 Å off the site, and one O atom has moved 2.4 Å off its site, and two O have formed a bond of 1.49 Å. At a charge of +1, with one unpaired electron and 88% of the atoms' spin on two O, it has 6 O at 2.47 to 2.77 Å, where Sn had 6 O at 2.05 to 2.21 Å, and lies 0.3 Å off the site, and one O atom has moved 2.6 Å off its site, and two O have formed a bond of 1.35 Å. At a charge of +2, with two unpaired electrons and 89% of the atoms' spin on four O, it has 6 O at 2.47 to 2.84 Å, where Sn had 6 O at 2.05 to 2.21 Å, and lies 0.4 Å off the site, and one O atom has moved 2.5 Å off its site, and two O have formed a bond of 1.36 Å. At a charge of −1 the defect has the localised hole. It is shared by two O, which close from 2.79 to 2.40 Å and hold 57% and 30% of its orbital.", "These energies put the crystal 46 meV per atom above its competing phases of other formulas, so it is taken as level with them, which narrows the chemical potentials' range or fixes them.", "At a charge of −1 the defect can capture an electron from the conduction-band bottom, which frees 2.02 eV. The atoms then move, by 3.7 amu^½ Å in mass-weighted distance, and give 1.21 eV to phonons, so the emission peaks at 0.81 eV. Of that relaxation, 0.33 eV is the correction for the cell's size, mostly for the ions' polarisation beyond it. The motion and its forces are only those within the cell. By the forces that set off that motion, the phonons' mean energy is 51 meV, and so the Huang–Rhys factor is 24. That makes the band 0.58 eV wide at half its height in the cold, and 0.67 eV at 300 K. The two states' parabolas cross 0.14 eV up, which is the classical barrier to capture without light. Any error in HSE06's gap passes into these energies. Stiff modes rule the phonons' mean energy, so the Huang–Rhys factor is a lower bound. In our tests in GaN, this method's emission peaks were 0.15 to 0.9 eV too low.", "At a charge of +1, but for the move of the valence-band top to HSE06's, holes are bound hardly more deeply than in the perfect crystal, if at all, and may lie on the host. So that charge isn't counted. By this method a hole also traps itself in the perfect crystal, by 0.63 eV, so no more than the rest of its depth binds it to the defect. Whether a charge more positive than 0 is stable isn't known, since that turns on an energy that this method can't give.", "These numbers aren't settled, and are only for information. With the Fermi level at the valence-band top, the formation energy came out at 3.11 eV at a charge of +2 and 3.64 eV at +1. Counted from the valence-band top, the runs put the level (+2/+1) at 0.52 eV, the level (+1/0) at 1.05 eV and the level (0/−1) at 1.34 eV.", "O₂ is taken as no richer than at 1000 K and 1 bar, and all else is at 0 K. The supercell's shape and volume were held, and the strain around this Ba reaches its images, so the formation energies may be too high or too low.", "The charge −1 is stable by only 0.25 eV, which is within this method's error, so it may not be stable at all. Each charge's spin was chosen at a k-point that splits degenerate levels, and in PBEsol unless another came close there, so a higher one may be the true one. This Ba has no valence electron left to give once the defect's charge is −2, so at 0 the further holes are on the host's atoms. Only the nearest neighbours are listed, so longer bonds may be left out. HSE06 often makes so wide a gap too narrow, by a few tenths of an eV or, in the widest, by over 2 eV, so levels may lie further from one edge or both than is given, and one just inside the true gap may be missed. The edges' error also passes into the formation energies of charged states, and of those with a shallow or localised carrier."]}, "run_times": {"this_property": ["Our DFT code, r²SCAN single point, 8 runs: from 6 s (13 atoms, 48 k-points) to 52 s (65 atoms, 1 k-point, spin-polarised, charged cell) on 4 vCPUs, summing to 4.2 min.", "Our DFT code, HSE06 single point with band energies (13 atoms, 48 k-points, bands at 3 k-points): 82 s on 16 vCPUs (AMD EPYC).", "Our DFT code, r²SCAN single point with band energies, 2 runs (13 atoms, 100 k-points): 12 s (bands at 15 k-points) and 16 s (bands at 4 k-points) on 4 vCPUs.", "Our DFT code, r²SCAN DFPT Γ-point phonons, permittivity and Born charges with their ground state (13 atoms, 48 k-points, further k-points of its own for the field's response): 29 s on 16 vCPUs (AMD EPYC).", "pydefect, finite-size charge corrections, 31 runs: 2 to 4 s each on 4 vCPUs, summing to 82 s.", "Its runs, timed or not, include those on the perfect crystal, and any on an element, but not those behind its hull of competing phases."]}}